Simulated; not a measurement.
{"formula": "Rb2YTe3O12", "space_group": "R-3m", "property": "magnetic ground state among collinear orders", "method": {"name": "r²SCAN", "program": "dft", "known_error": "On oxides and halides that come out as metals without a U in our tests, it told rightly whether a magnet has a net moment or is an antiferromagnet in 25 of 44, and gave moments to 32 of 38 that have no magnetic order. Its competing phases and elements may have used any of our builds. Put on one zero, their energies agreed within 0.13 meV per atom in nine of ten, but about one magnetic run in fifty ended in another state."}, "notes": ["The moments are spins alone, and a site's is that within a sphere whose radius is about 0.4 of its atom's shortest bond.", "A label such as O1 counts that element's sites, in the structure's order.", "The values with spin–orbit coupling rest on a further run, with no atom moved and the spins started along c. All the others leave it out.", "Without a U, r²SCAN can turn an insulating oxide or halide with moments into a metal.", "r²SCAN can give a metal moments that are too large, or that the real one lacks, and can choose the wrong order."], "caution": "Some of these results are doubtful; see the notes after them.", "structure": {"cell": {"a": 7.32, "c": 18.592}, "sites": [["Rb", "6c", 0, 0, 0.3794], ["Y", "3a", 0, 0, 0], ["Te", "9d", 0.5, 0, 0.5], ["O", "18h", 0.1316, 0.8684, 0.1809], ["O", "18h", 0.1452, 0.8548, 0.9322]], "relaxed_in": "r²SCAN", "starting_structure": "a calculated one from the Alexandria database"}, "values": {"magnetic_order": "ferromagnetic", "kind_of_order_is_decided_in_this_method": false, "net_moment_μB_per_formula_unit": 1.0, "magnetisation_T": 0.041, "site_moments_μB": {"O1": 0.06, "O2": 0.1}, "spin_polarisation_at_fermi_level_percent": -95, "whole_band_gap_of_the_insulating_spin_eV": 2.6, "with_spin_orbit": {"net_spin_moment_μB_per_formula_unit": 1.0}, "without_it_on_the_same_k_points": {"net_spin_moment_μB_per_formula_unit": 1.0}, "list_of_orders": [{"order": "parallel spins", "energy_meV_per_magnetic_atom": 0}, {"order": "no moments", "energy_meV_per_magnetic_atom": 2.8}]}, "ground_state": {"method": "r²SCAN", "program": "dft", "energy_above_hull_meV_per_atom": 47}, "notes_on_the_results": {"notes": ["By their coarse meshes of k-points, the list's energies can be several meV off.", "The polarisation is averaged over about 0.1 eV, and is negative since it favours the minority spin.", "The magnetic order is undecided, since the lowest states are too close to rank with confidence. One of them has no moments, and the values are for another.", "No state is clearly lower than this one, of those found from eight collinear starts. The list's distances and energies, per O, are from rougher runs with fewer k-points, on the structure relaxed from parallel spins. With the full k-points, and relaxed only where that promised a gain, the best other state lies 2.7 meV per O higher. One rougher run, whose opposed spins are slight within the atomic spheres, ended 2.7 meV per O above parallel spins, and isn't counted among the other states.", "The ground state's Fermi level lies about 0.2 eV below a gap of about 2.3 eV, with 1 hole between them for every 18 atoms. It is a half-metal, with its gap in the majority spin."]}}